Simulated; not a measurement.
{"formula": "Pt3Sb2", "space_group": "Ibam", "property": "Mössbauer parameters", "of": {"nucleus": "121Sb"}, "method": {"name": "r²SCAN", "program": "dft", "known_error": "In our tests its isomer shifts missed 16 measured ones by 0.5 mm/s on average, and its quadrupole couplings missed 83 measured ones of various elements, three of them Sb's, by 10% in the median."}, "notes": ["The parameters are for atoms at rest. Velocities are for the γ ray of 37.13 keV. The coupling is eQVzz, for the ground level's tabulated quadrupole moment Q of −543 mb (Stone, IAEA, INDC(NDS)-0833, 2021).", "The isomer shift is against InSb, from the density at the nucleus by a straight line that is fitted to the measured shifts of 16 sites. In our tests that line put InSb itself at +0.47 mm/s, and not at zero. How well it ranks similar crystals hasn't been tested.", "Spin–orbit coupling is left out, which can move the gradients at and beside Pt and Sb. In our tests it moved some heavy elements' by next to nothing, and Bi's in Bi₂Se₃ by over half.", "The remaining notes are on the crystal's structure and ground state.", "A real form can lie above another if it is made at high pressure or temperature. DFT can also misrank two forms, as r²SCAN puts rutile above anatase, and hcp Co above bcc."], "values": {"sites": {"Sb": {"isomer_shift_mm_per_s": 0.22, "quadrupole_coupling_mm_per_s": -5.6, "Vzz_1e21_V_per_m2": 12.8, "asymmetry": 0.26, "Vzz_axis": "along c"}}}, "structure": {"cell": {"a": 6.55, "b": 11.009, "c": 5.356}, "sites": [["Pt", "4a", 0, 0, 0.25], ["Pt", "8j", 0.1284, 0.3897, 0], ["Sb", "8j", 0.2399, 0.1542, 0]], "relaxed_in": "r²SCAN", "starting_structure": "a calculated one from the Materials Project"}, "ground_state": {"method": "r²SCAN", "program": "dft", "energy_above_hull_meV_per_atom": 8, "magnetic_order": "none"}, "notes_on_the_results": {"notes": ["By Löwdin's projections, Sb's valence shell holds 1.69 s and 3.23 p electrons, of which the p orbital along the axis of Vzz holds 1.01 electrons, and the two across it 1.11 each on average. These counts move charge from anions to cations, so they compare only between sites with like neighbours, and to about 0.03 electron. In our tests an imbalance of under 0.2 electron followed the gradient poorly. In a few test crystals an s electron was worth about −19 mm/s of shift, and a p electron +1.", "The remaining notes are on the crystal's structure and ground state.", "The crystal lies 8 meV per atom above another structure of this formula, one from our own calculations in space group R32."]}, "run_times": {"this_property": ["r²SCAN single point with electric field gradients, 2 runs (10 atoms): 15 s (960 k-points) and 23 s (2,025 k-points) on 16 vCPUs (AMD EPYC).", "r²SCAN single point (10 atoms, 576 k-points): 16 s on 16 vCPUs (AMD EPYC).", "Together these used 14 vCPU-minutes."]}}